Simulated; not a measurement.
{"formula": "AgBiSCl2", "space_group": "Cmcm", "property": "point defect", "of": {"defect": "Cl on S's site"}, "method": {"name": "HSE06 supercell at one k-point, with the atoms held where r²SCAN left them after a search in PBEsol, and corrected for its size", "program": "VASP 6.6.1, with our DFT code for the band gap and the permittivities, and pydefect 0.10.1 for the correction"}, "notes": ["Only the nearest neighbours are listed, so longer bonds may be left out.", "The remaining notes are on the crystal's structure and ground state.", "r²SCAN puts Cu's and Ag's filled d levels too high, so such a compound's gap is typically 1 to 2 eV too narrow, and can close.", "With spin–orbit coupling a gap in r²SCAN is usually too narrow, so it needn't be nearer the real one than the gap without."], "caution": "Some of these results are doubtful; see the notes after them.", "structure": {"cell": {"a": 4.022, "b": 13.846, "c": 8.741}, "sites": [["Ag", "4a", 0, 0, 0], ["Bi", "4c", 0, 0.2911, 0.25], ["S", "4c", 0, 0.9186, 0.25], ["Cl", "8f", 0, 0.3427, 0.5614]], "relaxed_in": "r²SCAN", "starting_structure": "a measured one from the Crystallography Open Database"}, "values": {"host_band_gap_eV": 1.96, "stable_charges": [1, -1], "transition_levels": [{"charges": "+1/-1", "above_valence_band_eV": 1.74, "below_conduction_band_eV": 0.22}]}, "ground_state": {"method": "r²SCAN", "program": "our DFT code", "energy_above_hull_meV_per_atom": 0, "magnetic_order": "none"}, "notes_on_the_results": {"notes": ["Charges from +1 to −1 were calculated, in a supercell of 50 atoms whose images lie 11.3 Å apart. There, at one mean-value k-point, away from Γ, VASP relaxed twelve defect structures with PBEsol, and then, with r²SCAN, the best at each charge that the defect held. A relaxation stops, often at its first step in the second functional, once it is predicted to gain under 4 meV more in the first or 8 meV in the second, and that gain is counted. One that runs out of steps may have up to 50 meV left. The size correction (after Kumagai and Oba) uses a static permittivity taken as 14 to 166 by axis. In our DFT code's perturbation theory with r²SCAN a polar vibration is too near zero in frequency to fix the permittivity, and that vibration is taken as real and very soft.", "VASP then ran HSE06 on four of the defect's structures and on the perfect cell, with the atoms held. Those are the states that were stable in r²SCAN or might become so, and the hybrid hasn't tested any other charge. The valence-band top is the perfect cell's highest level, moved by r²SCAN's step from its k-point to the true top, and the gap of 2.0 eV is HSE06's by our DFT code. These values leave out spin–orbit coupling, which narrows the ground state's gap by 0.39 eV.", "As the Fermi level rises through the gap, the defect's charge goes from +1 to −1. (+1/−1) lies 1.74 eV above the valence-band top and 0.22 eV below the conduction-band bottom. It takes more than one electron at once (negative U), and there the charge 0 lies 0.22 eV higher by a hydrogen-like estimate.", "Counting from the valence-band top, the study from r²SCAN's energies, in the same gap, has (+1/−1) at 1.71 eV.", "At a charge of +1, it has 2 Ag at 2.64 Å and 2 Bi at 2.93 Å, where S had 2 Ag at 2.46 Å and 2 Bi at 2.68 Å. At a charge of −1, it has 2 Ag at 2.57 Å and 1 Bi at 2.73 Å, where S had 2 Ag at 2.46 Å and 2 Bi at 2.68 Å (of which 1 Bi is now 3.84 Å away), and lies 1.2 Å off the site."], "on_the_method": {"known_error": "This sort of defect wasn't checked systematically, but donors' levels deeper than 0.1 eV were 0.3 eV from measured ones on average, and anion vacancies' 0.5 eV."}}, "run_times": {"this_property": ["Our DFT code, r²SCAN single point, 2 runs (10 atoms): 8 s (40 k-points) and 18 s (162 k-points) on 4 vCPUs (AMD EPYC).", "Our DFT code, HSE06 single point with band energies (10 atoms, 81 k-points, bands at 2 k-points): 68 s on 16 vCPUs (AMD EPYC).", "Our DFT code, r²SCAN single point with band energies (10 atoms, 96 k-points, bands at 4 k-points): 12 s on 4 vCPUs (Intel Xeon).", "Our DFT code, r²SCAN DFPT Γ-point phonons, permittivity and Born charges with their ground state (10 atoms, 120 k-points, further k-points of its own for the field's response): 61 s on 16 vCPUs (AMD EPYC).", "Our DFT code, r²SCAN DFPT Γ-point phonons with their ground state (10 atoms, 400 k-points): 73 s on 16 vCPUs (AMD EPYC).", "pydefect, finite-size charge corrections, 17 runs: 2 to 4 s each on 4 vCPUs, summing to 47 s.", "Its runs, timed or not, include those on the perfect crystal, and the semilocal search for the defect's structures."]}}